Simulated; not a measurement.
{"series": "Core levels after adsorption of CF3COOH on the bare (100) faces of cubic nitrides and carbides", "what_changes": "the compound", "about": "These values are gathered from the members' own records, and the series may have further members that aren't given here. A pair of members is compared in the methods that have both. The methods disagree on it if two put it in opposite orders, each by more than any stated margin, and it's otherwise too close to tell if one is within that margin. Signs are counted likewise. A percentage is null where the mean size is within the margin. Agreement between methods doesn't show that they're right.", "quantities": [{"quantity": "F 1s binding energy from the Fermi level, in eV", "methods_and_checks": ["Plane-wave PAW DFT in VASP 6.6.1, as the difference of total energies with and without a core hole, corrected on a surface for the hole's periodic images. Each functional takes the same structure, which r²SCAN+rVV10 in our DFT code relaxed, mostly from a learned potential's proposal. Each element's binding energies are tied to one measured line, so the functionals' agreement on their size shows little, and it's their changes between members that test them. The runs have a frozen core, and on our test molecules r²SCAN's 2p shifts of Al, Si, P and S were on average 6 to 7% larger than all-electron PySCF's, by up to 0.6 eV, and some metals' were off by as large a share or more. A small shift whose initial- and final-state parts nearly cancel can be off by a larger one. A member with unlike atoms of an element gives the sort that its note names. Unless the quantity names an element, that atom can be of another element from one member to the next, as the one that binds comes first. Outside metals each face has its own zero, its vacuum level, so a change of binding energy between faces includes that of their potentials, and spectra wouldn't show it as it stands. Members can differ in their site and coverage, and their own records have the known errors."], "members": [{"member": "bare TiN(100)", "note": "1s of F in CF3COOH, bonded to C, and to Ti of the surface; its sort is unchecked against measurements", "r²SCAN": 689.21, "RPBE": 688.91, "PBEsol": 688.92}, {"member": "bare cubic TaN(100), distorted", "note": "1s of F in CF3COOH, bonded to C; its own record has a doubt; its sort is unchecked against measurements. Here the slab is probably too thin or too distorted, so Ta's lines may be off by 0.8 eV, which can be most of a shift, and others are less sure.", "r²SCAN": 688.14, "RPBE": 688.0, "PBEsol": 687.94}], "agreement": {"margin": 0.1, "all methods": {"on_each_member's_sign": {"agree": 2, "disagree": 0}, "on_each_pair's_order": {"agree": 1, "disagree": 0}}, "RPBE against r²SCAN": {"on_each_member's_sign": {"agree": 2, "disagree": 0}, "on_each_pair's_order": {"agree": 1, "disagree": 0}, "mean_difference": -0.22, "mean_absolute_difference_as_percent_of_the_mean_size": 0.0, "mean_absolute_difference_in_changes_between_members_as_percent_of_their_mean_size": 15.0}, "PBEsol against r²SCAN": {"on_each_member's_sign": {"agree": 2, "disagree": 0}, "on_each_pair's_order": {"agree": 1, "disagree": 0}, "mean_difference": -0.245, "mean_absolute_difference_as_percent_of_the_mean_size": 0.0, "mean_absolute_difference_in_changes_between_members_as_percent_of_their_mean_size": 8.4}}}, {"quantity": "shift from free CF3COOH's F bonded to C, in eV", "methods_and_checks": ["Plane-wave PAW DFT in VASP 6.6.1, as the difference of total energies with and without a core hole, corrected on a surface for the hole's periodic images. Each functional takes the same structure, which r²SCAN+rVV10 in our DFT code relaxed, mostly from a learned potential's proposal. Each element's binding energies are tied to one measured line, so the functionals' agreement on their size shows little, and it's their changes between members that test them. The runs have a frozen core, and on our test molecules r²SCAN's 2p shifts of Al, Si, P and S were on average 6 to 7% larger than all-electron PySCF's, by up to 0.6 eV, and some metals' were off by as large a share or more. A small shift whose initial- and final-state parts nearly cancel can be off by a larger one. A member with unlike atoms of an element gives the sort that its note names. Unless the quantity names an element, that atom can be of another element from one member to the next, as the one that binds comes first. Outside metals each face has its own zero, its vacuum level, so a change of binding energy between faces includes that of their potentials, and spectra wouldn't show it as it stands. Members can differ in their site and coverage, and their own records have the known errors."], "members": [{"member": "bare TiN(100)", "note": "1s of F in CF3COOH, bonded to C, and to Ti of the surface; counted from free CF3COOH's F bonded to C; its sort is unchecked against measurements", "r²SCAN": -2.66, "RPBE": -2.83, "PBEsol": -2.71}, {"member": "bare cubic TaN(100), distorted", "note": "1s of F in CF3COOH, bonded to C; counted from free CF3COOH's F bonded to C; its own record has a doubt; its sort is unchecked against measurements. Here the slab is probably too thin or too distorted, so Ta's lines may be off by 0.8 eV, which can be most of a shift, and others are less sure.", "r²SCAN": -3.16, "RPBE": -3.18, "PBEsol": -3.1}], "agreement": {"margin": 0.1, "all methods": {"on_each_member's_sign": {"agree": 2, "disagree": 0}, "on_each_pair's_order": {"agree": 1, "disagree": 0}}, "RPBE against r²SCAN": {"on_each_member's_sign": {"agree": 2, "disagree": 0}, "on_each_pair's_order": {"agree": 1, "disagree": 0}, "mean_difference": -0.095, "mean_absolute_difference_as_percent_of_the_mean_size": 3.3, "mean_absolute_difference_in_changes_between_members_as_percent_of_their_mean_size": 30.0}, "PBEsol against r²SCAN": {"on_each_member's_sign": {"agree": 2, "disagree": 0}, "on_each_pair's_order": {"agree": 1, "disagree": 0}, "mean_difference": 0.005, "mean_absolute_difference_as_percent_of_the_mean_size": 1.9, "mean_absolute_difference_in_changes_between_members_as_percent_of_their_mean_size": 22.0}}}, {"quantity": "O 1s binding energy from the Fermi level, in eV", "methods_and_checks": ["Plane-wave PAW DFT in VASP 6.6.1, as the difference of total energies with and without a core hole, corrected on a surface for the hole's periodic images. Each functional takes the same structure, which r²SCAN+rVV10 in our DFT code relaxed, mostly from a learned potential's proposal. Each element's binding energies are tied to one measured line, so the functionals' agreement on their size shows little, and it's their changes between members that test them. The runs have a frozen core, and on our test molecules r²SCAN's 2p shifts of Al, Si, P and S were on average 6 to 7% larger than all-electron PySCF's, by up to 0.6 eV, and some metals' were off by as large a share or more. A small shift whose initial- and final-state parts nearly cancel can be off by a larger one. A member with unlike atoms of an element gives the sort that its note names. Unless the quantity names an element, that atom can be of another element from one member to the next, as the one that binds comes first. Outside metals each face has its own zero, its vacuum level, so a change of binding energy between faces includes that of their potentials, and spectra wouldn't show it as it stands. Members can differ in their site and coverage, and their own records have the known errors."], "members": [{"member": "bare TiN(100)", "note": "1s of O in CF3COOH, bonded to C, and to Ti of the surface; its sort is unchecked against measurements", "r²SCAN": 531.7, "RPBE": 531.55, "PBEsol": 531.67}, {"member": "bare cubic TaN(100), distorted", "note": "1s of O in CF3COOH, bonded to C, and to Ta of the surface; its own record has a doubt; its sort is unchecked against measurements. Here the slab is probably too thin or too distorted, so Ta's lines may be off by 0.8 eV, which can be most of a shift, and others are less sure.", "r²SCAN": 531.19, "RPBE": 531.14, "PBEsol": 531.25}], "agreement": {"margin": 0.1, "all methods": {"on_each_member's_sign": {"agree": 2, "disagree": 0}, "on_each_pair's_order": {"agree": 1, "disagree": 0}}, "RPBE against r²SCAN": {"on_each_member's_sign": {"agree": 2, "disagree": 0}, "on_each_pair's_order": {"agree": 1, "disagree": 0}, "mean_difference": -0.1, "mean_absolute_difference_as_percent_of_the_mean_size": 0.0, "mean_absolute_difference_in_changes_between_members_as_percent_of_their_mean_size": 19.6}, "PBEsol against r²SCAN": {"on_each_member's_sign": {"agree": 2, "disagree": 0}, "on_each_pair's_order": {"agree": 1, "disagree": 0}, "mean_difference": 0.015, "mean_absolute_difference_as_percent_of_the_mean_size": 0.0, "mean_absolute_difference_in_changes_between_members_as_percent_of_their_mean_size": 17.6}}}, {"quantity": "shift from free CF3COOH's O bonded to C, in eV", "methods_and_checks": ["Plane-wave PAW DFT in VASP 6.6.1, as the difference of total energies with and without a core hole, corrected on a surface for the hole's periodic images. Each functional takes the same structure, which r²SCAN+rVV10 in our DFT code relaxed, mostly from a learned potential's proposal. Each element's binding energies are tied to one measured line, so the functionals' agreement on their size shows little, and it's their changes between members that test them. The runs have a frozen core, and on our test molecules r²SCAN's 2p shifts of Al, Si, P and S were on average 6 to 7% larger than all-electron PySCF's, by up to 0.6 eV, and some metals' were off by as large a share or more. A small shift whose initial- and final-state parts nearly cancel can be off by a larger one. A member with unlike atoms of an element gives the sort that its note names. Unless the quantity names an element, that atom can be of another element from one member to the next, as the one that binds comes first. Outside metals each face has its own zero, its vacuum level, so a change of binding energy between faces includes that of their potentials, and spectra wouldn't show it as it stands. Members can differ in their site and coverage, and their own records have the known errors."], "members": [{"member": "bare TiN(100)", "note": "1s of O in CF3COOH, bonded to C, and to Ti of the surface; counted from free CF3COOH's O bonded to C; its sort is unchecked against measurements", "r²SCAN": -5.06, "RPBE": -5.1, "PBEsol": -4.91}, {"member": "bare cubic TaN(100), distorted", "note": "1s of O in CF3COOH, bonded to C, and to Ta of the surface; counted from free CF3COOH's O bonded to C; its own record has a doubt; its sort is unchecked against measurements. Here the slab is probably too thin or too distorted, so Ta's lines may be off by 0.8 eV, which can be most of a shift, and others are less sure.", "RPBE": -4.96, "PBEsol": -4.74}]}, {"quantity": "C 1s binding energy from the Fermi level, in eV", "methods_and_checks": ["Plane-wave PAW DFT in VASP 6.6.1, as the difference of total energies with and without a core hole, corrected on a surface for the hole's periodic images. Each functional takes the same structure, which r²SCAN+rVV10 in our DFT code relaxed, mostly from a learned potential's proposal. Each element's binding energies are tied to one measured line, so the functionals' agreement on their size shows little, and it's their changes between members that test them. The runs have a frozen core, and on our test molecules r²SCAN's 2p shifts of Al, Si, P and S were on average 6 to 7% larger than all-electron PySCF's, by up to 0.6 eV, and some metals' were off by as large a share or more. A small shift whose initial- and final-state parts nearly cancel can be off by a larger one. A member with unlike atoms of an element gives the sort that its note names. Unless the quantity names an element, that atom can be of another element from one member to the next, as the one that binds comes first. Outside metals each face has its own zero, its vacuum level, so a change of binding energy between faces includes that of their potentials, and spectra wouldn't show it as it stands. Members can differ in their site and coverage, and their own records have the known errors."], "members": [{"member": "bare TiN(100)", "note": "1s of C in CF3COOH, bonded to 2 O and C, and to N of the surface; its sort is unchecked against measurements", "r²SCAN": 289.42, "RPBE": 289.14, "PBEsol": 289.2}, {"member": "bare cubic TaN(100), distorted", "note": "1s of C in CF3COOH, bonded to 2 O and C, and to Ta of the surface; its own record has a doubt; its sort is unchecked against measurements. Here the slab is probably too thin or too distorted, so Ta's lines may be off by 0.8 eV, which can be most of a shift, and others are less sure.", "r²SCAN": 286.91, "RPBE": 286.79, "PBEsol": 286.89}], "agreement": {"margin": 0.1, "all methods": {"on_each_member's_sign": {"agree": 2, "disagree": 0}, "on_each_pair's_order": {"agree": 1, "disagree": 0}}, "RPBE against r²SCAN": {"on_each_member's_sign": {"agree": 2, "disagree": 0}, "on_each_pair's_order": {"agree": 1, "disagree": 0}, "mean_difference": -0.2, "mean_absolute_difference_as_percent_of_the_mean_size": 0.1, "mean_absolute_difference_in_changes_between_members_as_percent_of_their_mean_size": 6.4}, "PBEsol against r²SCAN": {"on_each_member's_sign": {"agree": 2, "disagree": 0}, "on_each_pair's_order": {"agree": 1, "disagree": 0}, "mean_difference": -0.12, "mean_absolute_difference_as_percent_of_the_mean_size": 0.0, "mean_absolute_difference_in_changes_between_members_as_percent_of_their_mean_size": 8.0}}}, {"quantity": "shift from free CF3COOH's C bonded to 2 O and C, in eV", "methods_and_checks": ["Plane-wave PAW DFT in VASP 6.6.1, as the difference of total energies with and without a core hole, corrected on a surface for the hole's periodic images. Each functional takes the same structure, which r²SCAN+rVV10 in our DFT code relaxed, mostly from a learned potential's proposal. Each element's binding energies are tied to one measured line, so the functionals' agreement on their size shows little, and it's their changes between members that test them. The runs have a frozen core, and on our test molecules r²SCAN's 2p shifts of Al, Si, P and S were on average 6 to 7% larger than all-electron PySCF's, by up to 0.6 eV, and some metals' were off by as large a share or more. A small shift whose initial- and final-state parts nearly cancel can be off by a larger one. A member with unlike atoms of an element gives the sort that its note names. Unless the quantity names an element, that atom can be of another element from one member to the next, as the one that binds comes first. Outside metals each face has its own zero, its vacuum level, so a change of binding energy between faces includes that of their potentials, and spectra wouldn't show it as it stands. Members can differ in their site and coverage, and their own records have the known errors."], "members": [{"member": "bare TiN(100)", "note": "1s of C in CF3COOH, bonded to 2 O and C, and to N of the surface; counted from free CF3COOH's C bonded to 2 O and C; its sort is unchecked against measurements", "r²SCAN": -4.27, "RPBE": -4.25, "PBEsol": -4.14}, {"member": "bare cubic TaN(100), distorted", "note": "1s of C in CF3COOH, bonded to 2 O and C, and to Ta of the surface; counted from free CF3COOH's C bonded to 2 O and C; its own record has a doubt; its sort is unchecked against measurements. Here the slab is probably too thin or too distorted, so Ta's lines may be off by 0.8 eV, which can be most of a shift, and others are less sure.", "r²SCAN": -6.21, "RPBE": -6.05, "PBEsol": -5.86}], "agreement": {"margin": 0.1, "all methods": {"on_each_member's_sign": {"agree": 2, "disagree": 0}, "on_each_pair's_order": {"agree": 1, "disagree": 0}}, "RPBE against r²SCAN": {"on_each_member's_sign": {"agree": 2, "disagree": 0}, "on_each_pair's_order": {"agree": 1, "disagree": 0}, "mean_difference": 0.09, "mean_absolute_difference_as_percent_of_the_mean_size": 1.7, "mean_absolute_difference_in_changes_between_members_as_percent_of_their_mean_size": 7.2}, "PBEsol against r²SCAN": {"on_each_member's_sign": {"agree": 2, "disagree": 0}, "on_each_pair's_order": {"agree": 1, "disagree": 0}, "mean_difference": 0.24, "mean_absolute_difference_as_percent_of_the_mean_size": 4.6, "mean_absolute_difference_in_changes_between_members_as_percent_of_their_mean_size": 11.3}}}, {"quantity": "shift from free CF3COOH's O bonded to H and C, in eV", "methods_and_checks": ["Plane-wave PAW DFT in VASP 6.6.1, as the difference of total energies with and without a core hole, corrected on a surface for the hole's periodic images. Each functional takes the same structure, which r²SCAN+rVV10 in our DFT code relaxed, mostly from a learned potential's proposal. Each element's binding energies are tied to one measured line, so the functionals' agreement on their size shows little, and it's their changes between members that test them. The runs have a frozen core, and on our test molecules r²SCAN's 2p shifts of Al, Si, P and S were on average 6 to 7% larger than all-electron PySCF's, by up to 0.6 eV, and some metals' were off by as large a share or more. A small shift whose initial- and final-state parts nearly cancel can be off by a larger one. A member with unlike atoms of an element gives the sort that its note names. Unless the quantity names an element, that atom can be of another element from one member to the next, as the one that binds comes first. Outside metals each face has its own zero, its vacuum level, so a change of binding energy between faces includes that of their potentials, and spectra wouldn't show it as it stands. Members can differ in their site and coverage, and their own records have the known errors."], "members": [{"member": "bare TiN(100)", "note": "1s of O in CF3COOH, bonded to H and C, and to Ti of the surface; counted from free CF3COOH's O bonded to H and C; its sort is unchecked against measurements", "r²SCAN": -4.9, "PBEsol": -4.8}, {"member": "bare cubic TaN(100), distorted", "note": "1s of O in CF3COOH, bonded to H and C, and to Ta of the surface; counted from free CF3COOH's O bonded to H and C; its own record has a doubt; its sort is unchecked against measurements. Here the slab is probably too thin or too distorted, so Ta's lines may be off by 0.8 eV, which can be most of a shift, and others are less sure.", "r²SCAN": -4.74, "RPBE": -4.77, "PBEsol": -4.57}]}, {"quantity": "shift from free CF3COOH's C bonded to 3 F and C, in eV", "methods_and_checks": ["Plane-wave PAW DFT in VASP 6.6.1, as the difference of total energies with and without a core hole, corrected on a surface for the hole's periodic images. Each functional takes the same structure, which r²SCAN+rVV10 in our DFT code relaxed, mostly from a learned potential's proposal. Each element's binding energies are tied to one measured line, so the functionals' agreement on their size shows little, and it's their changes between members that test them. The runs have a frozen core, and on our test molecules r²SCAN's 2p shifts of Al, Si, P and S were on average 6 to 7% larger than all-electron PySCF's, by up to 0.6 eV, and some metals' were off by as large a share or more. A small shift whose initial- and final-state parts nearly cancel can be off by a larger one. A member with unlike atoms of an element gives the sort that its note names. Unless the quantity names an element, that atom can be of another element from one member to the next, as the one that binds comes first. Outside metals each face has its own zero, its vacuum level, so a change of binding energy between faces includes that of their potentials, and spectra wouldn't show it as it stands. Members can differ in their site and coverage, and their own records have the known errors."], "members": [{"member": "bare TiN(100)", "note": "1s of C in CF3COOH, bonded to 3 F and C; counted from free CF3COOH's C bonded to 3 F and C; its sort is unchecked against measurements", "r²SCAN": -3.63, "RPBE": -3.75, "PBEsol": -3.63}, {"member": "bare cubic TaN(100), distorted", "note": "1s of C in CF3COOH, bonded to 3 F and C; counted from free CF3COOH's C bonded to 3 F and C; its own record has a doubt; its sort is unchecked against measurements. Here the slab is probably too thin or too distorted, so Ta's lines may be off by 0.8 eV, which can be most of a shift, and others are less sure.", "r²SCAN": -3.85, "RPBE": -3.86, "PBEsol": -3.75}], "agreement": {"margin": 0.1, "all methods": {"on_each_member's_sign": {"agree": 2, "disagree": 0}, "on_each_pair's_order": {"agree": 1, "disagree": 0}}, "RPBE against r²SCAN": {"on_each_member's_sign": {"agree": 2, "disagree": 0}, "on_each_pair's_order": {"agree": 1, "disagree": 0}, "mean_difference": -0.065, "mean_absolute_difference_as_percent_of_the_mean_size": 1.7, "mean_absolute_difference_in_changes_between_members_as_percent_of_their_mean_size": 50.0}, "PBEsol against r²SCAN": {"on_each_member's_sign": {"agree": 2, "disagree": 0}, "on_each_pair's_order": {"agree": 1, "disagree": 0}, "mean_difference": 0.05, "mean_absolute_difference_as_percent_of_the_mean_size": 1.3, "mean_absolute_difference_in_changes_between_members_as_percent_of_their_mean_size": 45.5}}}, {"quantity": "shift from the substrate's own line, of a surface atom that the species has changed, in eV", "methods_and_checks": ["Plane-wave PAW DFT in VASP 6.6.1, as the difference of total energies with and without a core hole, corrected on a surface for the hole's periodic images. Each functional takes the same structure, which r²SCAN+rVV10 in our DFT code relaxed, mostly from a learned potential's proposal. Each element's binding energies are tied to one measured line, so the functionals' agreement on their size shows little, and it's their changes between members that test them. The runs have a frozen core, and on our test molecules r²SCAN's 2p shifts of Al, Si, P and S were on average 6 to 7% larger than all-electron PySCF's, by up to 0.6 eV, and some metals' were off by as large a share or more. A small shift whose initial- and final-state parts nearly cancel can be off by a larger one. A member with unlike atoms of an element gives the sort that its note names. Unless the quantity names an element, that atom can be of another element from one member to the next, as the one that binds comes first. Outside metals each face has its own zero, its vacuum level, so a change of binding energy between faces includes that of their potentials, and spectra wouldn't show it as it stands. Members can differ in their site and coverage, and their own records have the known errors."], "members": [{"member": "bare TiN(100)", "note": "2p3/2 of surface Ti bonded to 5 N, and to O of the species; its sort is unchecked against measurements", "r²SCAN": 0.07, "RPBE": 0.04, "PBEsol": 0.04}, {"member": "bare cubic TaN(100), distorted", "note": "4f7/2 of surface Ta bonded to 5 N, and to O of the species; its own record has a doubt; its sort is unchecked against measurements. Here the slab is probably too thin or too distorted, so Ta's lines may be off by 0.8 eV, which can be most of a shift, and others are less sure.", "r²SCAN": 0.11, "RPBE": 0.05, "PBEsol": 0.04}], "agreement": {"margin": 0.1, "all methods": {"on_each_member's_sign": {"agree": 0, "disagree": 0, "too_close_to_tell": 2}, "on_each_pair's_order": {"agree": 0, "disagree": 0, "too_close_to_tell": 1}}, "RPBE against r²SCAN": {"on_each_member's_sign": {"agree": 0, "disagree": 0, "too_close_to_tell": 2}, "on_each_pair's_order": {"agree": 0, "disagree": 0, "too_close_to_tell": 1}, "mean_difference": -0.045, "mean_absolute_difference_as_percent_of_the_mean_size": null, "mean_absolute_difference_in_changes_between_members_as_percent_of_their_mean_size": null}, "PBEsol against r²SCAN": {"on_each_member's_sign": {"agree": 0, "disagree": 0, "too_close_to_tell": 2}, "on_each_pair's_order": {"agree": 0, "disagree": 0, "too_close_to_tell": 1}, "mean_difference": -0.05, "mean_absolute_difference_as_percent_of_the_mean_size": null, "mean_absolute_difference_in_changes_between_members_as_percent_of_their_mean_size": null}}}]}